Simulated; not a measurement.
{"formula": "Cs2K4Cu2O5", "space_group": "C2/m", "property": "relaxed structure and formation energy", "method": {"name": "r²SCAN", "program": "dft", "known_error": "On oxides and halides in our tests, it missed measured formation enthalpies by 0.07 eV per atom and volumes by 1% on average. Its competing phases and elements may have used any of our builds. Put on one zero, their energies agreed within 0.13 meV per atom in nine of ten, but about one magnetic run in fifty ended in another state."}, "notes": ["A learned potential took the relaxation's first steps, and DFT finished it. No distortion of lower symmetry was looked for, except any that an order of spins or orbitals brings, so the crystal may be unstable against one.", "The hull is built from a list of measured and predicted phases of these elements, in the same method. Most of those were relaxed by a learned potential and then loosely by DFT, which in a few left the potential's cell as it was.", "In our tests the cohesive energies of 22 transition metals missed by 0.4 eV per atom on average, and a compound carries its elements' errors in proportion.", "A label such as K1 counts that element's sites, in the structure's order.", "The formation energy is relative to bcc Cs, bcc K, fcc Cu and O₂ molecules.", "Our list of phases has no other structure of this formula, so none was compared.", "r²SCAN binds monovalent Cu in oxides too weakly against divalent Cu and the metal, by about 0.1 eV for each Cu atom in our test against measurement. So it makes Cu₂O unstable against CuO and Cu, though the real one is stable.", "r²SCAN can choose the wrong magnetic order, or give one to a crystal that really has none."], "caution": "Some of these results are doubtful; see the notes after them.", "structure": {"cell": {"a": 6.887, "b": 11.491, "c": 6.76, "beta": 92.14}, "sites": [["Cs", "4i", 0.3223, 0, 0.7135], ["K", "4g", 0, 0.2298, 0], ["K", "4h", 0, 0.2273, 0.5], ["Cu", "4i", 0.2013, 0, 0.2026], ["O", "2a", 0, 0, 0], ["O", "8j", 0.2251, 0.3512, 0.7371]], "relaxed_in": "r²SCAN", "before_relaxation": {"source": "a calculated one from the Open Quantum Materials Database", "space_group": "C2/m", "cell": {"a": 6.89, "b": 11.431, "c": 6.788, "beta": 91.8}, "sites": [["Cs", "4i", 0.3224, 0, 0.7136], ["K", "4g", 0, 0.23, 0], ["K", "4h", 0, 0.2252, 0.5], ["Cu", "4i", 0.2052, 0, 0.2034], ["O", "2a", 0, 0, 0], ["O", "8j", 0.2244, 0.3494, 0.7385]]}}, "values": {"formation_energy_eV_per_atom": -1.181, "energy_above_hull_meV_per_atom": 22, "cohesive_energy_eV_per_atom": 3.24, "band_gap_eV": 0.78, "gap_is_direct": true, "least_direct_gap_eV": 0.78, "density_g_per_cm3": 3.91, "volume_Å3_per_atom": 20.56, "magnetic_order": "antiferromagnetic", "kind_of_order_is_decided_in_this_method": true, "net_moment_μB_per_formula_unit": 0.0, "dimensions_of_bonding": 3, "is_polar": false, "nearest_neighbours_Å": {"Cu–O": 1.83, "K–O": 2.61, "Cs–O": 3.0}, "neighbours": {"Cs": "5 O (1 at 3.00, 2 at 3.26 and 2 at 3.50 Å) and 3 Cu (1 at 3.31, 1 at 3.44 and 1 at 3.52 Å) [4 more O at 4.09 to 4.11 Å]", "K1": "5 O (1 at 2.64, 2 at 2.71 and 2 at 2.78 Å)", "K2": "4 O (2 at 2.61 and 2 at 2.68 Å) [KO₄, with angles of 98, 103, 114 and 141°]", "Cu": "3 O (2 at 1.83 and 1 at 1.91 Å) [CuO₃ trigonal plane]", "O1": "2 Cu at 1.91 Å (180° apart), 2 K at 2.64 Å and 2 Cs at 3.00 Å", "O2": "1 Cu at 1.83 Å, 4 K at 2.61 to 2.78 Å and 2 Cs at 3.26 and 3.50 Å"}, "shortest_distances_of_other_pairs_Å": {"K–Cu": 3.26, "K–K": 3.38, "Cs–K": 3.68, "Cu–Cu": 3.82, "Cs–Cs": 3.85}, "lowest_mixture_of_other_formulas": [{"formula": "K3CuO3", "space_group": "P-1", "share_of_atoms": 0.538, "formation_energy_eV_per_atom": -1.232, "structure_is_by_analogy": true}, {"formula": "Cs3CuO2", "space_group": "P2_1/c", "share_of_atoms": 0.231, "formation_energy_eV_per_atom": -1.146, "structure_is_by_analogy": true}, {"formula": "CsK2CuO2", "space_group": "Pnma", "share_of_atoms": 0.231, "formation_energy_eV_per_atom": -1.189, "structure_is_from": "our own calculations"}], "energy_above_that_mixture_meV_per_atom": 22}, "notes_on_the_results": {"notes": ["Through its 3 O, Cu shares a corner with 1 Cu (Cu–O–Cu 180°). That count leaves out Cs and K.", "Against the structure on which the magnetic orders were first compared, the lowest one's relaxation strains the crystal by up to 1.2% and shifts atoms by up to 0.11 Å.", "The band gap is direct, at a point near k = (0.25, 0, 0.29). The conduction bands are as low at the zone-boundary point k = (0, 0, 0.5), to within 0.01 eV. Here k is in the reciprocal axes of the conventional cell.", "Without a U, the gap in r²SCAN of a compound with moments on an open d shell can be several times too narrow."]}, "run_times": {"relaxation_and_ground_state": ["The learned potential PET-MAD, first guess at the structure, which DFT may not use (13 atoms): 9 s on 4 vCPUs (AMD EPYC).", "r²SCAN single point, 4 runs (13 atoms): from 21 s (32 k-points, spin-polarised) to 81 s (72 k-points, spin-polarised, light settings) on 4 vCPUs (Intel Xeon), summing to 3.2 min.", "r²SCAN single point, 18 runs (spin-polarised): from 6 s (26 atoms, 36 k-points, light settings) to 41 s (26 atoms, 54 k-points, light settings) on 16 vCPUs, summing to 5.7 min.", "r²SCAN relaxation, 3 runs (13 atoms, 7 steps): from 18 s (144 k-points, spin-polarised) to 31 s (72 k-points, spin-polarised) on 16 vCPUs, summing to 70 s.", "r²SCAN single point with band energies, 2 runs (13 atoms, 144 k-points, spin-polarised): 32 s (bands at 29 k-points) and 50 s (bands at 152 k-points) on 16 vCPUs (Intel Xeon).", "Together these used 2.4 vCPU-hours."]}}